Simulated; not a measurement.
{"material": "amorphous SiO₂/largely crystalline HfO₂ with an oxide layer of 75% Ti and 25% Lu", "family": "dipole layers between amorphous silica and largely crystalline hafnia", "design": {"dopant": "Ti", "codopant": "Lu", "share": 25}, "added_cations_1e14_per_cm2": {"Lu": 1.81, "Ti": 5.44}, "method": "Learned potentials made this structure. NEP89 quenched the two films, and PET-MAD relaxed them, and then, with every mass set to 25 u, melted the middle of the stack at 5000 K, held it at 3200 K for 4.5 ps, cooled it to 1400 K in 9 ps and then to 100 K, and relaxed it. r²SCAN at 500 eV (PAW, Γ point, dipole correction) then relaxed it for up to 12 steps, towards 0.12 eV/Å. Atoms tagged 0 stayed where the potentials put them, and those tagged 2 moved as one body. The undoped stacks' and crystalline oxides' values were calculated beforehand in the DFT code, with the same PAW files. A threshold shift is the vacuum step of a blank, which is the same stack with a layer of HfO₂, less this stack's.", "check_against_measurements": "This method missed its check: for six elements, differences between mean shifts were 0.32 V off, where 0.25 was allowed and predicting no change gives 0.44. That supports a large change's direction, and not its size. The other quantities are unchecked. No measured shift was compared for Lu. Measured with Ti alone, in other stacks: about +0.25 V for 1 nm of its oxide (Maeng et al., Applied Physics Letters 96, 082905, 2010).", "limits": "There is no silicon channel, gate metal or fixed charge, and the layer was put at the interface by hand. The potentials have no explicit long-range electrostatics. PET-MAD's energies favour large dipoles more than r²SCAN's do, so it probably exaggerates differences between layers. The slab's free faces can set its gap. The melt's height is fixed by an assumed volume for each oxide, which the added thickness mostly repeats.", "note": "This is one small glass. Its step scatters from glass to glass by 0.6 to 1.2 V, depending on the layer, so only the mean of many is a prediction. A state's shares are as the DFT code divides it among the atoms, and another division would give other shares.", "zero_of_the_shifts": "The blank only adds HfO₂ to HfO₂, which should shift nothing, yet its vacuum step lies 0.26 ± 0.05 V from that of the stack with no layer, for an unknown cause. So the zero of these shifts is unsure by about that much, and those from the blank were mostly more negative than the measured ones. This layer's mean shift is negative from the blank and positive from the stack with no layer, so the calculation doesn't show which way it moves a threshold.", "threshold_shift_of_all_cells_V": {"mean": -0.099, "standard_error": 0.064, "cells": 126, "mean_from_the_stack_with_no_layer": 0.167}, "r2SCAN": {"vacuum_step_hafnia_less_silica_eV": -1.507, "slab_gap_eV": 2.924, "highest_filled_state_shares": {"O": 0.95, "Si": 0.0, "Hf": 0.03, "Lu": 0.0, "Ti": 0.01}, "lowest_empty_state_shares": {"O": 0.21, "Si": 0.0, "Hf": 0.06, "Lu": 0.0, "Ti": 0.72}, "threshold_shift_V": 0.09, "largest_force_left_eV_per_angstrom": 0.093, "dopants": {"Lu": {"effective_coordination_number": 4.67, "oxygen_bond_angstrom": 2.169, "share_of_its_oxygens_on_Si": 0.64, "share_of_its_oxygens_on_Hf": 0.36}, "Ti": {"effective_coordination_number": 4.62, "oxygen_bond_angstrom": 1.897, "share_of_its_oxygens_on_Si": 0.56, "share_of_its_oxygens_on_Hf": 0.48}}, "Si_O_Si_bridges": 37, "oxygens_on_one_Si": 23, "O_O_bonds": 0}, "structure_from_the_learned_potentials": {"cell_angstrom": [10.5, 10.5, 29.0], "elements": "O O O O O O Si O O O O O Si Si O O Si O O Si O O Si Si O O O Si O Si Si O O O O O Si O O O Si O O Si Si Si O Si Si Si Si Si O O Si Si O O O O O Si O O Si O O O O O O O Hf O Hf Hf O Hf Hf Hf O Hf O O O O O O O Hf Hf O Hf Hf O O O O Hf O O O Hf O O O O Hf O O O O O Hf O O O Hf Hf Hf O Hf O O O Hf Hf O O O O O O O O O O Hf Hf O O O Hf O Lu O Ti O O O Lu O Ti Ti O O O O Ti O Ti O Ti O O O O", "tags": "11011101000011110100001111110101011001101010001011111001111110011000000121112121222212212121211121221121211211122111211112222122112212222121112211111111111111111111111", "positions_angstrom": [[8.419, 5.008, 13.847], [2.052, 5.259, 16.321], [5.738, 10.232, 6.286], [4.276, 8.895, 13.141], [0.975, 5.058, 12.109], [4.544, 2.285, 10.015], [6.43, 6.566, 7.514], [9.012, 3.962, 10.732], [1.25, 0.537, 7.399], [0.655, 1.933, 5.278], [3.642, 8.702, 6.724], [6.142, 5.999, 9.036], [3.535, 4.039, 13.578], [4.905, 6.498, 9.985], [10.045, 1.36, 9.087], [6.33, 9.847, 11.783], [0.728, 7.141, 7.915], [2.168, 1.591, 9.549], [9.621, 7.134, 5.368], [8.644, 1.46, 8.253], [10.139, 5.967, 7.672], [3.02, 0.403, 5.606], [1.702, 6.241, 12.885], [1.346, 1.969, 14.104], [9.66, 8.113, 15.383], [7.806, 1.778, 11.753], [9.931, 7.534, 11.74], [8.446, 9.314, 15.807], [0.461, 9.756, 5.173], [4.876, 9.144, 11.646], [0.999, 1.764, 8.435], [4.242, 5.087, 10.471], [2.16, 6.698, 7.262], [0.885, 7.412, 9.49], [6.439, 3.838, 10.94], [4.944, 6.432, 6.799], [1.363, 0.512, 5.782], [7.65, 2.373, 9.135], [9.542, 10.27, 16.518], [7.773, 0.113, 8.027], [3.69, 0.945, 9.641], [8.379, 9.39, 5.856], [7.422, 5.529, 16.372], [7.14, 9.61, 6.914], [4.124, 10.233, 6.663], [3.674, 7.267, 7.435], [4.298, 3.338, 12.375], [10.28, 2.947, 6.263], [0.831, 8.033, 10.959], [4.277, 8.404, 14.682], [0.319, 10.45, 12.26], [7.785, 2.973, 10.638], [6.382, 1.067, 14.06], [0.056, 8.493, 7.319], [9.87, 8.713, 5.867], [4.861, 3.62, 10.887], [0.702, 9.501, 13.571], [2.072, 7.446, 11.832], [9.621, 4.624, 16.253], [4.607, 5.774, 17.24], [0.71, 1.45, 12.676], [9.252, 5.818, 6.316], [8.962, 2.128, 6.801], [5.199, 7.619, 11.119], [8.228, 4.531, 15.342], [9.746, 4.379, 5.672], [3.961, 7.389, 9.03], [6.796, 8.162, 7.577], [7.65, 5.815, 6.721], [4.055, 0.388, 8.157], [0.745, 3.134, 7.579], [3.975, 10.203, 10.717], [5.179, 6.684, 22.297], [4.938, 1.496, 16.835], [5.703, 0.178, 18.478], [6.74, 3.15, 19.73], [5.178, 2.8, 23.77], [6.79, 8.079, 19.725], [3.428, 4.096, 23.4], [0.169, 8.01, 19.724], [1.679, 2.8, 23.772], [6.93, 9.347, 23.398], [10.429, 0.317, 22.012], [6.928, 2.846, 21.816], [0.654, 6.832, 14.01], [5.181, 8.052, 23.768], [5.178, 10.492, 23.822], [3.556, 0.155, 18.637], [3.427, 2.845, 21.815], [8.748, 0.658, 18.101], [3.429, 9.346, 23.398], [5.289, 7.158, 15.119], [6.926, 4.096, 23.4], [10.228, 3.108, 19.775], [4.887, 6.891, 20.151], [2.882, 7.48, 18.182], [3.429, 0.318, 22.008], [10.15, 9.962, 19.068], [8.677, 6.682, 22.298], [10.432, 8.097, 21.811], [7.543, 9.832, 19.058], [8.716, 1.778, 20.169], [10.429, 9.344, 23.399], [1.588, 1.701, 20.112], [3.43, 5.569, 22.011], [3.15, 5.65, 13.457], [2.399, 4.184, 19.397], [1.678, 6.682, 22.296], [1.643, 9.848, 17.107], [8.408, 4.278, 19.465], [2.406, 2.212, 17.516], [8.679, 8.051, 23.769], [8.678, 10.493, 23.827], [0.899, 3.598, 16.81], [2.442, 0.921, 14.635], [7.214, 0.117, 16.514], [10.43, 2.844, 21.818], [3.181, 0.502, 16.378], [8.87, 5.693, 17.989], [3.417, 2.517, 19.404], [8.111, 9.454, 14.197], [5.18, 1.433, 22.297], [3.43, 8.095, 21.813], [1.678, 5.242, 23.823], [5.178, 5.242, 23.825], [3.551, 5.746, 19.042], [1.679, 1.432, 22.3], [8.68, 2.802, 23.773], [5.314, 9.528, 20.219], [0.116, 4.561, 18.46], [8.675, 5.242, 23.826], [6.927, 5.568, 22.01], [1.719, 6.784, 20.24], [6.932, 8.097, 21.812], [1.678, 8.051, 23.767], [6.931, 0.32, 22.01], [1.68, 10.492, 23.825], [3.574, 8.676, 19.681], [10.428, 4.096, 23.402], [5.262, 1.615, 20.077], [1.738, 9.454, 19.989], [8.781, 7.185, 20.14], [8.681, 1.434, 22.301], [10.426, 5.568, 22.012], [1.102, 7.661, 16.248], [2.137, 3.334, 13.818], [7.488, 0.306, 12.738], [4.977, 4.041, 19.331], [6.988, 6.468, 18.52], [10.261, 7.179, 17.914], [9.476, 5.343, 12.101], [4.389, 4.171, 14.956], [6.47, 1.628, 15.733], [3.732, 5.781, 15.653], [4.451, 9.662, 15.648], [10.395, 1.952, 18.107], [2.932, 7.593, 15.151], [0.347, 2.397, 15.296], [1.287, 0.261, 18.71], [0.95, 9.672, 10.969], [9.793, 8.404, 13.565], [7.593, 3.046, 15.558], [6.195, 7.105, 16.896], [5.452, 8.519, 18.013], [7.559, 8.178, 16.561], [9.242, 10.11, 12.202], [7.048, 1.917, 18.198]]}, "structure_after_r2SCAN": {"cell_angstrom": [10.5, 10.5, 29.0], "elements": "O O O O O O Si O O O O O Si Si O O Si O O Si O O Si Si O O O Si O Si Si O O O O O Si O O O Si O O Si Si Si O Si Si Si Si Si O O Si Si O O O O O Si O O Si O O O O O O O Hf O Hf Hf O Hf Hf Hf O Hf O O O O O O O Hf Hf O Hf Hf O O O O Hf O O O Hf O O O O Hf O O O O O Hf O O O Hf Hf Hf O Hf O O O Hf Hf O O O O O O O O O O Hf Hf O O O Hf O Lu O Ti O O O Lu O Ti Ti O O O O Ti O Ti O Ti O O O O", "tags": "11011101000011110100001111110101011001101010001011111001111110011000000121112121222212212121211121221121211211122111211112222122112212222121112211111111111111111111111", "positions_angstrom": [[8.54, 5.088, 13.828], [2.12, 5.396, 16.313], [5.738, 10.232, 6.286], [4.355, 8.978, 13.119], [1.044, 5.221, 12.03], [4.556, 2.319, 10.026], [6.43, 6.566, 7.514], [9.068, 4.012, 10.698], [1.25, 0.537, 7.399], [0.655, 1.933, 5.278], [3.642, 8.702, 6.724], [6.142, 5.999, 9.036], [3.606, 4.176, 13.531], [4.917, 6.522, 9.986], [10.047, 1.35, 9.085], [6.391, 9.894, 11.721], [0.728, 7.141, 7.915], [2.186, 1.62, 9.532], [9.621, 7.134, 5.368], [8.644, 1.46, 8.253], [10.139, 5.967, 7.672], [3.02, 0.403, 5.606], [1.783, 6.382, 12.827], [1.437, 2.122, 14.032], [9.773, 8.261, 15.361], [7.826, 1.863, 11.73], [10.016, 7.671, 11.726], [8.532, 9.438, 15.764], [0.461, 9.756, 5.173], [4.93, 9.194, 11.611], [0.999, 1.764, 8.435], [4.252, 5.118, 10.473], [2.16, 6.698, 7.262], [0.905, 7.458, 9.478], [6.48, 3.908, 10.879], [4.944, 6.432, 6.799], [1.363, 0.512, 5.782], [7.671, 2.406, 9.118], [9.607, 10.434, 16.458], [7.773, 0.113, 8.027], [3.708, 0.976, 9.631], [8.379, 9.39, 5.856], [7.509, 5.638, 16.334], [7.14, 9.61, 6.914], [4.124, 10.233, 6.663], [3.674, 7.267, 7.435], [4.425, 3.428, 12.395], [10.28, 2.947, 6.263], [0.9, 8.153, 10.914], [4.356, 8.519, 14.664], [0.388, 10.583, 12.191], [7.823, 3.039, 10.602], [6.455, 1.122, 14.028], [0.056, 8.493, 7.319], [9.87, 8.713, 5.867], [4.905, 3.663, 10.872], [0.804, 9.642, 13.5], [2.157, 7.589, 11.778], [9.69, 4.698, 16.253], [4.694, 5.903, 17.21], [0.797, 1.577, 12.618], [9.252, 5.818, 6.316], [8.962, 2.128, 6.801], [5.244, 7.657, 11.099], [8.312, 4.621, 15.324], [9.746, 4.379, 5.672], [3.961, 7.389, 9.03], [6.796, 8.162, 7.577], [7.65, 5.815, 6.721], [4.055, 0.388, 8.157], [0.745, 3.134, 7.579], [4.004, 10.237, 10.7], [5.233, 6.784, 22.275], [5.007, 1.589, 16.822], [5.759, 0.269, 18.441], [6.796, 3.233, 19.701], [5.232, 2.9, 23.748], [6.856, 8.184, 19.7], [3.482, 4.196, 23.378], [0.225, 8.115, 19.707], [1.733, 2.901, 23.751], [6.984, 9.448, 23.376], [10.483, 0.418, 21.99], [6.982, 2.947, 21.794], [0.762, 6.974, 13.974], [5.235, 8.153, 23.746], [5.232, 10.593, 23.8], [3.606, 0.251, 18.604], [3.48, 2.946, 21.794], [8.807, 0.757, 18.07], [3.483, 9.447, 23.376], [5.375, 7.282, 15.098], [6.98, 4.197, 23.378], [10.282, 3.191, 19.749], [4.945, 6.991, 20.129], [2.95, 7.613, 18.162], [3.483, 0.419, 21.986], [10.217, 10.044, 19.02], [8.73, 6.783, 22.276], [10.486, 8.197, 21.79], [7.607, 9.924, 19.024], [8.773, 1.868, 20.148], [10.483, 9.444, 23.377], [1.651, 1.806, 20.086], [3.484, 5.669, 21.989], [3.236, 5.788, 13.397], [2.479, 4.295, 19.343], [1.732, 6.783, 22.274], [1.7, 9.977, 17.062], [8.459, 4.356, 19.428], [2.489, 2.335, 17.484], [8.733, 8.152, 23.747], [8.732, 10.594, 23.805], [0.984, 3.717, 16.795], [2.568, 1.114, 14.574], [7.278, 0.22, 16.475], [10.483, 2.944, 21.796], [3.235, 0.64, 16.331], [8.942, 5.783, 17.974], [3.482, 2.632, 19.382], [8.206, 9.564, 14.151], [5.234, 1.534, 22.276], [3.484, 8.196, 21.792], [1.732, 5.342, 23.801], [5.232, 5.343, 23.803], [3.633, 5.861, 19.004], [1.732, 1.533, 22.278], [8.734, 2.902, 23.751], [5.376, 9.627, 20.189], [0.185, 4.656, 18.456], [8.729, 5.342, 23.804], [6.981, 5.669, 21.988], [1.782, 6.893, 20.218], [6.986, 8.197, 21.791], [1.732, 8.151, 23.745], [6.985, 0.421, 21.988], [1.733, 10.592, 23.804], [3.62, 8.795, 19.677], [10.482, 4.197, 23.38], [5.321, 1.712, 20.055], [1.782, 9.563, 19.988], [8.84, 7.284, 20.127], [8.734, 1.534, 22.279], [10.48, 5.669, 21.99], [1.196, 7.764, 16.248], [2.183, 3.5, 13.696], [7.537, 0.371, 12.689], [5.046, 4.142, 19.298], [7.069, 6.58, 18.485], [10.333, 7.269, 17.902], [9.531, 5.448, 12.038], [4.414, 4.285, 14.937], [6.53, 1.716, 15.691], [3.809, 5.905, 15.632], [4.5, 9.791, 15.615], [10.464, 2.052, 18.075], [3.02, 7.706, 15.137], [0.462, 2.548, 15.242], [1.352, 0.355, 18.685], [1.008, 9.791, 10.899], [9.906, 8.534, 13.545], [7.65, 3.146, 15.525], [6.29, 7.22, 16.867], [5.542, 8.621, 17.971], [7.661, 8.294, 16.513], [9.316, 10.253, 12.155], [7.111, 2.003, 18.175]]}, "run_times": ["melt and quench of 2 cells with the learned potential PET-MAD, 64 runs (167 atoms): 2,076 to 5,847 s each on 4 vCPUs (AMD EPYC, Intel Xeon).", "r²SCAN relaxation, 128 runs (167 atoms): 122 to 1,165 s each on 16 vCPUs (AMD EPYC, Intel Xeon).", "HSE06 single point, 4 runs (167 atoms): 754 to 1,381 s each on 16 vCPUs (Intel Xeon)."]}